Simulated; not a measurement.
{"formula": "MgAu6Sb", "space_group": "P4/mmm", "property": "Mössbauer parameters", "of": {"nucleus": "197Au"}, "method": {"name": "r²SCAN", "program": "dft", "known_error": "Those of linear gold(I) were 11 to 38% too small, and those of square-planar gold(III) up to 1.9 mm/s off, most of all where the measured one is near zero."}, "notes": ["Spin–orbit coupling is left out, which can move the gradients at and beside Au and Sb. In our tests it moved some heavy elements' by next to nothing, and Bi's in Bi₂Se₃ by over half."], "caution": "Some of these results are doubtful; see the notes after them.", "structure": {"cell": {"a": 4.096, "c": 8.808}, "sites": [["Mg", "1a", 0, 0, 0], ["Au", "1c", 0.5, 0.5, 0], ["Au", "1d", 0.5, 0.5, 0.5], ["Au", "4i", 0, 0.5, 0.2313], ["Sb", "1b", 0, 0, 0.5]], "relaxed_in": "r²SCAN", "starting_structure": "a calculated one from the Alexandria database"}, "values": {"sites": {"Au1": {"isomer_shift_mm_per_s": null, "quadrupole_splitting_mm_per_s": -1.52, "Vzz_1e21_V_per_m2": -14.3, "asymmetry": 0, "Vzz_axis": "along c"}, "Au2": {"isomer_shift_mm_per_s": null, "quadrupole_splitting_mm_per_s": -0.06}, "Au3": {"isomer_shift_mm_per_s": null, "quadrupole_splitting_mm_per_s": -1.0, "Vzz_1e21_V_per_m2": -9.37, "asymmetry": 0.22, "Vzz_axis": "at right angles to c"}}}, "ground_state": {"method": "r²SCAN", "program": "dft", "energy_above_hull_meV_per_atom": 82, "magnetic_order": "none"}, "notes_on_the_results": {"notes": ["The parameters are for atoms at rest. Velocities are for the γ ray of 77.3 keV. The splitting has the sign of eQVzz, for the ground level's tabulated quadrupole moment Q of +547 mb (Stone, IAEA, INDC(NDS)-0833, 2021). A site's number counts its element's sites in the structure's order.", "At Au1 the isomer shift comes out as +0.63 mm/s.", "At Au2 the isomer shift comes out as +0.46 mm/s.", "At Au2, a coarser mesh of k-points changes the quadrupole splitting by 0.02 mm/s.", "So its gradient, in 10²¹ V/m², isn't given as a value: Vzz = −0.58 along c and η = 0.", "At Au3 the isomer shift comes out as +0.57 mm/s.", "By Löwdin's projections in the DFT code, Au1's d orbitals hold 9.79 electrons, and dxy + dx²−y² − (dxz + dyz)/2 − dz² is +0.02, with z along the axis of Vzz; Au2's d orbitals hold 9.72 electrons, and dxy + dx²−y² − (dxz + dyz)/2 − dz² is −0.07, with z along the axis of Vzz; Au3's d orbitals hold 9.78 electrons, and dxy + dx²−y² − (dxz + dyz)/2 − dz² is 0.00, with z along the axis of Vzz. These counts move charge from anions to cations, so they compare only between sites with like neighbours, and to about 0.03 electron. A positive imbalance makes Vzz more positive, but uneven p orbitals, which aren't counted, often outweigh it.", "The isomer shift is against a source in Pt, from the density at the nucleus by a straight line that is fitted to the measured shifts of 12 sites. It misses those by nearly a fifth of their range, so the shift isn't given as a value."]}, "run_times": {"this_property": ["r²SCAN single point with electric field gradients (8 atoms, 2,700 k-points): 96 s on 4 vCPUs (Intel Xeon).", "r²SCAN single point with electric field gradients on a coarser k-mesh as a check (8 atoms, 1,210 k-points): 61 s on 4 vCPUs (Intel Xeon).", "r²SCAN single point (8 atoms, 576 k-points): 24 s on 4 vCPUs (AMD EPYC).", "Together these used 12 vCPU-minutes."]}}